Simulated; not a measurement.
{"formula": "NaSc(BH4)4", "space_group": "Cmcm", "property": "infrared spectrum", "method": {"name": "r²SCAN, from the harmonic vibrations at Γ and the Born charges", "program": "dft", "known_error": "In our tests of r²SCAN on 200 measured infrared and Raman lines of 41 crystals, half of the frequencies were within 1.6% and nine in ten within 7%, soft ones worst, but no intensity was compared with a measurement."}, "notes": ["By symmetry, the optical modes are 19Ag + 16B1g + 12B2g + 16B3g, seen in Raman spectra alone; 17B1u + 20B2u + 16B3u, seen in infrared spectra alone; and 13Au, seen in neither.", "Only a few kinds of bond are examined in naming a mode's motion, so it may also stretch others.", "The lines are at their harmonic, transverse frequencies, and a negative one is imaginary. Stability away from Γ wasn't calculated. Intensities are areas, averaged over directions and for a mole of the formula as it's written. A relative one has the largest as 100, and is null where symmetry forbids the line. Brackets give the direction of the field that is absorbed. Only the main shares of the kinetic energy are given.", "Harmonic stretches of bonds to H lie several per cent above the real ones.", "The remaining notes are on the crystal's structure and ground state.", "The gap in r²SCAN is typically 20 to 30% too narrow, by our tests."], "caution": "Some of these results are doubtful; see the notes after them.", "values": {"infrared_active_lines": 53, "strongest_line_cm-1": null, "as_calculated_for_the_unstable_structure": {"strongest_line_cm-1": 2542, "its_intensity_km_per_mol": 475, "total_intensity_km_per_mol": 4982, "highest_polar_longitudinal_frequency_cm-1": 2597, "lines": [{"frequency_cm-1": -155, "symmetry": "B2g", "relative_intensity": null, "raman_active": true, "kinetic_energy": "H 96%", "motion": "turns BH₄ groups"}, {"frequency_cm-1": -114, "symmetry": "Au", "relative_intensity": null, "raman_active": false, "kinetic_energy": "H 91%", "motion": "turns BH₄ groups"}, {"frequency_cm-1": -9, "symmetry": "Au", "relative_intensity": null, "raman_active": false, "kinetic_energy": "Na 91%"}, {"frequency_cm-1": 42, "symmetry": "B3u (∥ a)", "relative_intensity": 22, "raman_active": false, "kinetic_energy": "Na 75%"}, {"frequency_cm-1": 52, "symmetry": "B1u (∥ c)", "relative_intensity": 0, "raman_active": false, "kinetic_energy": "Na 61%, B 25%"}, {"frequency_cm-1": 53, "symmetry": "B1g", "relative_intensity": null, "raman_active": true, "kinetic_energy": "B 63%, H 30%", "motion": "shifts BH₄ groups"}, {"frequency_cm-1": 72, "symmetry": "B1u (∥ c)", "relative_intensity": 12, "raman_active": false, "kinetic_energy": "Na 77%"}, {"frequency_cm-1": 75, "symmetry": "B1g", "relative_intensity": null, "raman_active": true, "kinetic_energy": "B 44%, Sc 40%, H 16%", "motion": "shifts BH₄ groups"}, {"frequency_cm-1": 75, "symmetry": "Ag", "relative_intensity": null, "raman_active": true, "kinetic_energy": "Sc 47%, B 38%"}, {"frequency_cm-1": 76, "symmetry": "B2g", "relative_intensity": null, "raman_active": true, "kinetic_energy": "B 67%, H 33%", "motion": "shifts BH₄ groups"}, {"frequency_cm-1": 90, "symmetry": "B3g", "relative_intensity": null, "raman_active": true, "kinetic_energy": "Sc 51%, B 36%"}, {"frequency_cm-1": 102, "symmetry": "B3u (∥ a)", "relative_intensity": 4, "raman_active": false, "kinetic_energy": "B 63%, H 30%", "motion": "shifts BH₄ groups"}, {"frequency_cm-1": 115, "symmetry": "B2u (∥ b)", "relative_intensity": 8, "raman_active": false, "kinetic_energy": "Na 88%"}, {"frequency_cm-1": 129, "symmetry": "B2u (∥ b)", "relative_intensity": 7, "raman_active": false, "kinetic_energy": "Na 80%"}, {"frequency_cm-1": 136, "symmetry": "Au", "relative_intensity": null, "raman_active": false, "kinetic_energy": "B 71%, H 28%", "motion": "shifts BH₄ groups"}, {"frequency_cm-1": 163, "symmetry": "B1u (∥ c)", "relative_intensity": 4, "raman_active": false, "kinetic_energy": "H 41%, B 30%, Na 26%"}, {"frequency_cm-1": 176, "symmetry": "B3g", "relative_intensity": null, "raman_active": true, "kinetic_energy": "B 71%, H 27%", "motion": "shifts BH₄ groups"}, {"frequency_cm-1": 197, "symmetry": "Au", "relative_intensity": null, "raman_active": false, "kinetic_energy": "B 66%, H 34%", "motion": "shifts BH₄ groups"}, {"frequency_cm-1": 203, "symmetry": "B2g", "relative_intensity": null, "raman_active": true, "kinetic_energy": "B 55%, H 45%", "motion": "shifts BH₄ groups"}, {"frequency_cm-1": 207, "symmetry": "B3u (∥ a)", "relative_intensity": 0, "raman_active": false, "kinetic_energy": "H 50%, B 34%, Sc 15%"}, {"frequency_cm-1": 211, "symmetry": "B1g", "relative_intensity": null, "raman_active": true, "kinetic_energy": "B 47%, H 43%", "motion": "shifts BH₄ groups"}, {"frequency_cm-1": 218, "symmetry": "B1u (∥ c)", "relative_intensity": 2, "raman_active": false, "kinetic_energy": "H 70%, B 24%", "motion": "turns BH₄ groups"}, {"frequency_cm-1": 219, "symmetry": "B3g", "relative_intensity": null, "raman_active": true, "kinetic_energy": "H 93%", "motion": "turns BH₄ groups"}, {"frequency_cm-1": 229, "symmetry": "Au", "relative_intensity": null, "raman_active": false, "kinetic_energy": "H 94%", "motion": "turns BH₄ groups"}, {"frequency_cm-1": 234, "symmetry": "Ag", "relative_intensity": null, "raman_active": true, "kinetic_energy": "B 67%, H 24%", "motion": "shifts BH₄ groups"}, {"frequency_cm-1": 239, "symmetry": "B2u (∥ b)", "relative_intensity": 2, "raman_active": false, "kinetic_energy": "B 60%, H 22%, Sc 17%", "motion": "shifts BH₄ groups"}, {"frequency_cm-1": 241, "symmetry": "B3u (∥ a)", "relative_intensity": 4, "raman_active": false, "kinetic_energy": "H 71%, B 19%", "motion": "turns BH₄ groups"}, {"frequency_cm-1": 243, "symmetry": "B3g", "relative_intensity": null, "raman_active": true, "kinetic_energy": "B 59%, H 27%", "motion": "shifts BH₄ groups"}, {"frequency_cm-1": 244, "symmetry": "B2g", "relative_intensity": null, "raman_active": true, "kinetic_energy": "H 81%, B 19%", "motion": "turns BH₄ groups"}, {"frequency_cm-1": 246, "symmetry": "B1g", "relative_intensity": null, "raman_active": true, "kinetic_energy": "H 84%", "motion": "turns BH₄ groups"}, {"frequency_cm-1": 248, "symmetry": "Ag", "relative_intensity": null, "raman_active": true, "kinetic_energy": "B 68%, H 20%", "motion": "shifts BH₄ groups"}, {"frequency_cm-1": 253, "symmetry": "B1u (∥ c)", "relative_intensity": 8, "raman_active": false, "kinetic_energy": "B 54%, H 19%, Sc 18%", "motion": "shifts BH₄ groups"}, {"frequency_cm-1": 254, "symmetry": "B2u (∥ b)", "relative_intensity": 19, "raman_active": false, "kinetic_energy": "B 65%, H 18%", "motion": "shifts BH₄ groups"}, {"frequency_cm-1": 388, "symmetry": "B3u (∥ a)", "relative_intensity": 30, "raman_active": false, "kinetic_energy": "H 76%", "motion": "turns BH₄ groups"}, {"frequency_cm-1": 391, "symmetry": "Au", "relative_intensity": null, "raman_active": false, "kinetic_energy": "H 95%", "motion": "turns BH₄ groups"}, {"frequency_cm-1": 394, "symmetry": "B1g", "relative_intensity": null, "raman_active": true, "kinetic_energy": "H 54%, B 28%, Sc 17%"}, {"frequency_cm-1": 408, "symmetry": "B2g", "relative_intensity": null, "raman_active": true, "kinetic_energy": "H 96%", "motion": "turns BH₄ groups"}, {"frequency_cm-1": 423, "symmetry": "B1u (∥ c)", "relative_intensity": 23, "raman_active": false, "kinetic_energy": "H 77%", "motion": "turns BH₄ groups"}, {"frequency_cm-1": 431, "symmetry": "Ag", "relative_intensity": null, "raman_active": true, "kinetic_energy": "B 42%, Sc 29%, H 29%", "motion": "shifts BH₄ groups"}, {"frequency_cm-1": 433, "symmetry": "B2u (∥ b)", "relative_intensity": 71, "raman_active": false, "kinetic_energy": "H 40%, B 35%, Sc 25%"}, {"frequency_cm-1": 439, "symmetry": "B3g", "relative_intensity": null, "raman_active": true, "kinetic_energy": "H 82%", "motion": "turns BH₄ groups"}, {"frequency_cm-1": 446, "symmetry": "B3u (∥ a)", "relative_intensity": 38, "raman_active": false, "kinetic_energy": "H 51%, B 36%"}, {"frequency_cm-1": 449, "symmetry": "B1g", "relative_intensity": null, "raman_active": true, "kinetic_energy": "H 81%", "motion": "turns BH₄ groups"}, {"frequency_cm-1": 461, "symmetry": "B2g", "relative_intensity": null, "raman_active": true, "kinetic_energy": "H 94%", "motion": "turns BH₄ groups"}, {"frequency_cm-1": 461, "symmetry": "B1g", "relative_intensity": null, "raman_active": true, "kinetic_energy": "H 66%, B 25%", "motion": "turns BH₄ groups"}, {"frequency_cm-1": 467, "symmetry": "B1u (∥ c)", "relative_intensity": 52, "raman_active": false, "kinetic_energy": "B 42%, H 39%, Sc 18%", "motion": "shifts BH₄ groups"}, {"frequency_cm-1": 469, "symmetry": "B3u (∥ a)", "relative_intensity": 30, "raman_active": false, "kinetic_energy": "H 77%", "motion": "turns BH₄ groups"}, {"frequency_cm-1": 476, "symmetry": "Au", "relative_intensity": null, "raman_active": false, "kinetic_energy": "H 94%", "motion": "turns BH₄ groups"}, {"frequency_cm-1": 476, "symmetry": "Ag", "relative_intensity": null, "raman_active": true, "kinetic_energy": "B 49%, H 48%", "motion": "shifts BH₄ groups"}, {"frequency_cm-1": 478, "symmetry": "B2u (∥ b)", "relative_intensity": 5, "raman_active": false, "kinetic_energy": "B 74%, H 25%", "motion": "shifts BH₄ groups"}, {"frequency_cm-1": 484, "symmetry": "B3g", "relative_intensity": null, "raman_active": true, "kinetic_energy": "B 43%, H 36%, Sc 21%", "motion": "shifts BH₄ groups"}, {"frequency_cm-1": 498, "symmetry": "Ag", "relative_intensity": null, "raman_active": true, "kinetic_energy": "H 64%, B 36%"}, {"frequency_cm-1": 499, "symmetry": "B2u (∥ b)", "relative_intensity": 8, "raman_active": false, "kinetic_energy": "H 76%, B 20%", "motion": "turns BH₄ groups"}, {"frequency_cm-1": 533, "symmetry": "B3g", "relative_intensity": null, "raman_active": true, "kinetic_energy": "H 95%", "motion": "turns BH₄ groups"}, {"frequency_cm-1": 537, "symmetry": "B1u (∥ c)", "relative_intensity": 5, "raman_active": false, "kinetic_energy": "H 96%", "motion": "turns BH₄ groups"}, {"frequency_cm-1": 566, "symmetry": "Ag", "relative_intensity": null, "raman_active": true, "kinetic_energy": "H 95%", "motion": "turns BH₄ groups"}, {"frequency_cm-1": 570, "symmetry": "B2u (∥ b)", "relative_intensity": 0, "raman_active": false, "kinetic_energy": "H 94%", "motion": "turns BH₄ groups"}, {"frequency_cm-1": 1080, "symmetry": "B1g", "relative_intensity": null, "raman_active": true, "kinetic_energy": "H 86%", "motion": "bends BH₄ groups"}, {"frequency_cm-1": 1081, "symmetry": "B2g", "relative_intensity": null, "raman_active": true, "kinetic_energy": "H 86%", "motion": "bends BH₄ groups"}, {"frequency_cm-1": 1081, "symmetry": "B3u (∥ a)", "relative_intensity": 0, "raman_active": false, "kinetic_energy": "H 86%", "motion": "bends BH₄ groups"}, {"frequency_cm-1": 1081, "symmetry": "Au", "relative_intensity": null, "raman_active": false, "kinetic_energy": "H 86%", "motion": "bends BH₄ groups"}, {"frequency_cm-1": 1085, "symmetry": "B2u (∥ b)", "relative_intensity": 3, "raman_active": false, "kinetic_energy": "H 86%", "motion": "bends BH₄ groups"}, {"frequency_cm-1": 1089, "symmetry": "Ag", "relative_intensity": null, "raman_active": true, "kinetic_energy": "H 86%", "motion": "bends BH₄ groups"}, {"frequency_cm-1": 1102, "symmetry": "B3g", "relative_intensity": null, "raman_active": true, "kinetic_energy": "H 86%", "motion": "bends BH₄ groups"}, {"frequency_cm-1": 1102, "symmetry": "B2g", "relative_intensity": null, "raman_active": true, "kinetic_energy": "H 85%", "motion": "bends BH₄ groups"}, {"frequency_cm-1": 1102, "symmetry": "Au", "relative_intensity": null, "raman_active": false, "kinetic_energy": "H 86%", "motion": "bends BH₄ groups"}, {"frequency_cm-1": 1103, "symmetry": "B1g", "relative_intensity": null, "raman_active": true, "kinetic_energy": "H 86%", "motion": "bends BH₄ groups"}, {"frequency_cm-1": 1104, "symmetry": "B1u (∥ c)", "relative_intensity": 0, "raman_active": false, "kinetic_energy": "H 86%", "motion": "bends BH₄ groups"}, {"frequency_cm-1": 1106, "symmetry": "B3u (∥ a)", "relative_intensity": 5, "raman_active": false, "kinetic_energy": "H 86%", "motion": "bends BH₄ groups"}, {"frequency_cm-1": 1118, "symmetry": "B2u (∥ b)", "relative_intensity": 6, "raman_active": false, "kinetic_energy": "H 87%", "motion": "bends BH₄ groups"}, {"frequency_cm-1": 1119, "symmetry": "Ag", "relative_intensity": null, "raman_active": true, "kinetic_energy": "H 87%", "motion": "bends BH₄ groups"}, {"frequency_cm-1": 1119, "symmetry": "B1u (∥ c)", "relative_intensity": 4, "raman_active": false, "kinetic_energy": "H 86%", "motion": "bends BH₄ groups"}, {"frequency_cm-1": 1124, "symmetry": "B3g", "relative_intensity": null, "raman_active": true, "kinetic_energy": "H 86%", "motion": "bends BH₄ groups"}, {"frequency_cm-1": 1178, "symmetry": "B1g", "relative_intensity": null, "raman_active": true, "kinetic_energy": "H 83%, B 17%", "motion": "bends BH₄ groups"}, {"frequency_cm-1": 1181, "symmetry": "B3u (∥ a)", "relative_intensity": 64, "raman_active": false, "kinetic_energy": "H 83%, B 17%", "motion": "bends BH₄ groups"}, {"frequency_cm-1": 1181, "symmetry": "B1u (∥ c)", "relative_intensity": 61, "raman_active": false, "kinetic_energy": "H 83%, B 17%", "motion": "bends BH₄ groups"}, {"frequency_cm-1": 1184, "symmetry": "Ag", "relative_intensity": null, "raman_active": true, "kinetic_energy": "H 83%, B 17%", "motion": "bends BH₄ groups"}, {"frequency_cm-1": 1184, "symmetry": "B3g", "relative_intensity": null, "raman_active": true, "kinetic_energy": "H 83%, B 17%", "motion": "bends BH₄ groups"}, {"frequency_cm-1": 1187, "symmetry": "B2u (∥ b)", "relative_intensity": 54, "raman_active": false, "kinetic_energy": "H 83%, B 16%", "motion": "bends BH₄ groups"}, {"frequency_cm-1": 1223, "symmetry": "B2u (∥ b)", "relative_intensity": 2, "raman_active": false, "kinetic_energy": "H 87%", "motion": "bends BH₄ groups"}, {"frequency_cm-1": 1226, "symmetry": "Ag", "relative_intensity": null, "raman_active": true, "kinetic_energy": "H 88%", "motion": "bends BH₄ groups"}, {"frequency_cm-1": 1248, "symmetry": "Au", "relative_intensity": null, "raman_active": false, "kinetic_energy": "H 100%", "motion": "bends BH₄ groups"}, {"frequency_cm-1": 1249, "symmetry": "B1g", "relative_intensity": null, "raman_active": true, "kinetic_energy": "H 99%", "motion": "bends BH₄ groups"}, {"frequency_cm-1": 1250, "symmetry": "B2g", "relative_intensity": null, "raman_active": true, "kinetic_energy": "H 100%", "motion": "bends BH₄ groups"}, {"frequency_cm-1": 1252, "symmetry": "B1u (∥ c)", "relative_intensity": 1, "raman_active": false, "kinetic_energy": "H 100%", "motion": "bends BH₄ groups"}, {"frequency_cm-1": 1253, "symmetry": "B3g", "relative_intensity": null, "raman_active": true, "kinetic_energy": "H 100%", "motion": "bends BH₄ groups"}, {"frequency_cm-1": 1253, "symmetry": "B3u (∥ a)", "relative_intensity": 5, "raman_active": false, "kinetic_energy": "H 99%", "motion": "bends BH₄ groups"}, {"frequency_cm-1": 1275, "symmetry": "B2g", "relative_intensity": null, "raman_active": true, "kinetic_energy": "H 100%", "motion": "bends BH₄ groups"}, {"frequency_cm-1": 1277, "symmetry": "Au", "relative_intensity": null, "raman_active": false, "kinetic_energy": "H 100%", "motion": "bends BH₄ groups"}, {"frequency_cm-1": 1279, "symmetry": "B1g", "relative_intensity": null, "raman_active": true, "kinetic_energy": "H 100%", "motion": "bends BH₄ groups"}, {"frequency_cm-1": 1280, "symmetry": "B2u (∥ b)", "relative_intensity": 2, "raman_active": false, "kinetic_energy": "H 100%", "motion": "bends BH₄ groups"}, {"frequency_cm-1": 1281, "symmetry": "B3u (∥ a)", "relative_intensity": 0, "raman_active": false, "kinetic_energy": "H 100%", "motion": "bends BH₄ groups"}, {"frequency_cm-1": 1283, "symmetry": "Ag", "relative_intensity": null, "raman_active": true, "kinetic_energy": "H 100%", "motion": "bends BH₄ groups"}, {"frequency_cm-1": 1284, "symmetry": "B1u (∥ c)", "relative_intensity": 0, "raman_active": false, "kinetic_energy": "H 100%", "motion": "bends BH₄ groups"}, {"frequency_cm-1": 1284, "symmetry": "B3g", "relative_intensity": null, "raman_active": true, "kinetic_energy": "H 100%", "motion": "bends BH₄ groups"}, {"frequency_cm-1": 1289, "symmetry": "Ag", "relative_intensity": null, "raman_active": true, "kinetic_energy": "H 99%", "motion": "bends BH₄ groups"}, {"frequency_cm-1": 1292, "symmetry": "B2u (∥ b)", "relative_intensity": 0, "raman_active": false, "kinetic_energy": "H 99%", "motion": "bends BH₄ groups"}, {"frequency_cm-1": 2320, "symmetry": "B1u (∥ c)", "relative_intensity": 55, "raman_active": false, "kinetic_energy": "H 98%", "motion": "stretches B–H"}, {"frequency_cm-1": 2320, "symmetry": "B3g", "relative_intensity": null, "raman_active": true, "kinetic_energy": "H 98%", "motion": "stretches B–H"}, {"frequency_cm-1": 2326, "symmetry": "Ag", "relative_intensity": null, "raman_active": true, "kinetic_energy": "H 98%", "motion": "stretches B–H"}, {"frequency_cm-1": 2330, "symmetry": "B2u (∥ b)", "relative_intensity": 16, "raman_active": false, "kinetic_energy": "H 99%", "motion": "stretches B–H"}, {"frequency_cm-1": 2334, "symmetry": "Au", "relative_intensity": null, "raman_active": false, "kinetic_energy": "H 91%", "motion": "stretches B–H antisymmetrically"}, {"frequency_cm-1": 2339, "symmetry": "B2g", "relative_intensity": null, "raman_active": true, "kinetic_energy": "H 91%", "motion": "stretches B–H antisymmetrically"}, {"frequency_cm-1": 2340, "symmetry": "B1g", "relative_intensity": null, "raman_active": true, "kinetic_energy": "H 99%", "motion": "stretches B–H"}, {"frequency_cm-1": 2342, "symmetry": "B3u (∥ a)", "relative_intensity": 61, "raman_active": false, "kinetic_energy": "H 96%", "motion": "stretches B–H"}, {"frequency_cm-1": 2348, "symmetry": "B3u (∥ a)", "relative_intensity": 0, "raman_active": false, "kinetic_energy": "H 94%", "motion": "stretches B–H"}, {"frequency_cm-1": 2349, "symmetry": "B1g", "relative_intensity": null, "raman_active": true, "kinetic_energy": "H 91%", "motion": "stretches B–H antisymmetrically"}, {"frequency_cm-1": 2351, "symmetry": "B2u (∥ b)", "relative_intensity": 16, "raman_active": false, "kinetic_energy": "H 99%", "motion": "stretches B–H"}, {"frequency_cm-1": 2353, "symmetry": "Ag", "relative_intensity": null, "raman_active": true, "kinetic_energy": "H 99%", "motion": "stretches B–H"}, {"frequency_cm-1": 2362, "symmetry": "B3g", "relative_intensity": null, "raman_active": true, "kinetic_energy": "H 92%", "motion": "stretches B–H antisymmetrically"}, {"frequency_cm-1": 2363, "symmetry": "B1u (∥ c)", "relative_intensity": 7, "raman_active": false, "kinetic_energy": "H 92%", "motion": "stretches B–H antisymmetrically"}, {"frequency_cm-1": 2370, "symmetry": "B2g", "relative_intensity": null, "raman_active": true, "kinetic_energy": "H 91%", "motion": "stretches B–H antisymmetrically"}, {"frequency_cm-1": 2374, "symmetry": "Ag", "relative_intensity": null, "raman_active": true, "kinetic_energy": "H 92%", "motion": "stretches B–H antisymmetrically"}, {"frequency_cm-1": 2377, "symmetry": "B2u (∥ b)", "relative_intensity": 3, "raman_active": false, "kinetic_energy": "H 92%", "motion": "stretches B–H antisymmetrically"}, {"frequency_cm-1": 2379, "symmetry": "B1g", "relative_intensity": null, "raman_active": true, "kinetic_energy": "H 91%", "motion": "stretches B–H antisymmetrically"}, {"frequency_cm-1": 2379, "symmetry": "B3u (∥ a)", "relative_intensity": 26, "raman_active": false, "kinetic_energy": "H 91%", "motion": "stretches B–H antisymmetrically"}, {"frequency_cm-1": 2380, "symmetry": "Au", "relative_intensity": null, "raman_active": false, "kinetic_energy": "H 91%", "motion": "stretches B–H antisymmetrically"}, {"frequency_cm-1": 2390, "symmetry": "B2u (∥ b)", "relative_intensity": 55, "raman_active": false, "kinetic_energy": "H 91%", "motion": "stretches B–H antisymmetrically"}, {"frequency_cm-1": 2390, "symmetry": "B1u (∥ c)", "relative_intensity": 39, "raman_active": false, "kinetic_energy": "H 91%", "motion": "stretches B–H antisymmetrically"}, {"frequency_cm-1": 2394, "symmetry": "Ag", "relative_intensity": null, "raman_active": true, "kinetic_energy": "H 91%", "motion": "stretches B–H antisymmetrically"}, {"frequency_cm-1": 2400, "symmetry": "B3g", "relative_intensity": null, "raman_active": true, "kinetic_energy": "H 91%", "motion": "stretches B–H antisymmetrically"}, {"frequency_cm-1": 2542, "symmetry": "B1g", "relative_intensity": null, "raman_active": true, "kinetic_energy": "H 90%", "motion": "stretches B–H antisymmetrically"}, {"frequency_cm-1": 2542, "symmetry": "B3u (∥ a)", "relative_intensity": 100, "raman_active": false, "kinetic_energy": "H 90%", "motion": "stretches B–H antisymmetrically"}, {"frequency_cm-1": 2567, "symmetry": "B2u (∥ b)", "relative_intensity": 27, "raman_active": false, "kinetic_energy": "H 91%", "motion": "stretches B–H antisymmetrically"}, {"frequency_cm-1": 2569, "symmetry": "Ag", "relative_intensity": null, "raman_active": true, "kinetic_energy": "H 91%", "motion": "stretches B–H antisymmetrically"}, {"frequency_cm-1": 2590, "symmetry": "B1u (∥ c)", "relative_intensity": 47, "raman_active": false, "kinetic_energy": "H 91%", "motion": "stretches B–H antisymmetrically"}, {"frequency_cm-1": 2591, "symmetry": "B3g", "relative_intensity": null, "raman_active": true, "kinetic_energy": "H 91%", "motion": "stretches B–H antisymmetrically"}, {"frequency_cm-1": 2591, "symmetry": "Ag", "relative_intensity": null, "raman_active": true, "kinetic_energy": "H 91%", "motion": "stretches B–H antisymmetrically"}, {"frequency_cm-1": 2593, "symmetry": "B2u (∥ b)", "relative_intensity": 31, "raman_active": false, "kinetic_energy": "H 91%", "motion": "stretches B–H antisymmetrically"}]}}, "structure": {"cell": {"a": 8.065, "b": 11.863, "c": 8.91}, "sites": [["Na", "4a", 0, 0, 0], ["Sc", "4c", 0, 0.35, 0.25], ["B", "8f", 0, 0.2386, 0.0387], ["B", "8g", 0.2347, 0.4632, 0.25], ["H", "8f", 0, 0.1835, 0.5737], ["H", "8f", 0, 0.3395, 0.0078], ["H", "8g", 0.1411, 0.019, 0.25], ["H", "8g", 0.2345, 0.8618, 0.25], ["H", "16h", 0.1226, 0.2217, 0.1182], ["H", "16h", 0.1486, 0.4826, 0.1394]], "relaxed_in": "r²SCAN", "starting_structure": "a calculated one from the Materials Project"}, "ground_state": {"method": "r²SCAN", "program": "dft", "energy_above_hull_meV_per_atom": 0, "magnetic_order": "none"}, "notes_on_the_results": {"notes": ["No line or strength counts as a value, since the structure is unstable.", "The Born charges, as means over directions and each element's atoms, are 1.22 for Na, 2.62 for Sc, 0.01 for B and −0.24 for H. A line's dipole needn't follow from the mean Born charges, since their principal values run from −0.54 to −0.03 for H.", "An imaginary frequency means that in r²SCAN the crystal would distort along that vibration. Moving the atoms along the vibration at 155i cm⁻¹ would lower the space group to C2/c.", "The polar mode at 42 cm⁻¹ is so soft that a small error in the forces would move it far."]}, "run_times": {"this_property": ["r²SCAN DFPT Γ-point phonons, permittivity and Born charges with their ground state (44 atoms, 36 k-points, further k-points of its own for the field's response): 46 s on 16 vCPUs (AMD EPYC)."]}}